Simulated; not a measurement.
{"formula": "Pb3Bi2O8", "space_group": "C2/m", "property": "refractive index and optical absorption", "method": {"name": "r²SCAN by independent particles, moved to HSE06's gap, without excitons, local fields, phonons or spin–orbit coupling", "program": "dft", "known_error": "In our tests on 54 crystals with direct gaps over 1.2 eV, it missed the refractive index measured below the gap by 3% on average, while Abbe numbers were about a quarter too high, and absorption near the edge was often only half the measured."}, "notes": ["If p, d or f levels of Pb and Bi form a band edge, spin–orbit coupling mixes them, which can shrink the spread between polarisations.", "The onsets share the error of HSE06's gap. In our tests on 150 semiconductors to which it gave 1 to 4 eV, HSE06 missed the measured gap by 0.3 eV on average, and was up to about 1 eV too narrow in ionic ones.", "Coordinates of k are in the reciprocal axes of the conventional cell.", "The remaining notes are on the crystal's structure and ground state.", "The gap in r²SCAN is typically 20 to 30% too narrow, by our tests."], "caution": "Some of these results are doubtful; see the notes after them.", "values": {"refractive_index_at_long_wavelengths": 2.33, "electronic_permittivity": 5.43, "refractive_index_at_589_nm": 2.51, "refractive_index_at_589_nm_by_polarisation": {"along b": 2.4, "at 53° from a": 2.48, "at 29° from c": 2.65}, "birefringence_at_long_wavelengths": 0.091, "birefringence_at_589_nm": 0.255, "abbe_number": null, "onset_of_direct_absorption_at_1_per_μm_eV": 2.47, "onset_above_band_gap_eV": 0.13, "onset_of_direct_absorption_at_10_per_μm_eV": 2.93, "direct_absorption_at_589_nm_per_μm": 0, "efficiency_of_an_ideal_solar_cell_0.5_μm_thick_by_direct_absorption_percent": 12.2}, "structure": {"cell": {"a": 12.191, "b": 6.483, "c": 6.132, "beta": 113.36}, "sites": [["Pb", "2a", 0, 0, 0], ["Pb", "4h", 0, 0.2604, 0.5], ["Bi", "4i", 0.27, 0, 0.848], ["O", "4i", 0.1073, 0, 0.4503], ["O", "4i", 0.4117, 0, 0.6095], ["O", "8j", 0.1344, 0.2291, 0.8686]], "relaxed_in": "r²SCAN", "starting_structure": "a calculated one from the Alexandria database"}, "ground_state": {"method": "r²SCAN", "program": "dft", "energy_above_hull_meV_per_atom": 100, "magnetic_order": "none"}, "notes_on_the_results": {"notes": ["Every transition is moved up by 0.68 eV, which makes the least direct gap 2.46 eV, as in HSE06. The band gap in HSE06 is 2.34 eV, and without phonons nothing is absorbed between the two.", "The transition across r²SCAN's least direct gap, at a point near k = (1.2, 0, −0.33), is allowed: its Kane energy 2|p|²/m is 1.23 eV, as a mean over polarisations.", "Some polarisation reaches 1 per μm at 2.46 eV, and at 3.00 eV all of them do, a spread of 0.54 eV. The first polarisation lies at 24° from c and the last along b, 90° apart.", "Up to 9 eV, the mean ε₂, smoothed by 0.1 eV, has peaks of 1.8 at 3.0 eV, 6.0 at 4.9 eV and 7.2 at 6.4 eV.", "The mean index rises by 0.3014 from 656 to 486 nm, for an Abbe number of 5.0, which doesn't count, since the crystal absorbs at or near those wavelengths.", "Sunlight (AM1.5G) offers 8.4 mA/cm² above the band gap of 2.34 eV, of which a film 500 nm thick on a mirror, with no reflection at its front, absorbs 6.5 by direct transitions. With only the radiative loss of a perfect absorber with that gap, a film's efficiency would be 12.2%.", "Spin–orbit coupling, which is left out, narrows the least direct gap by 0.09 eV, and may move the onsets by as much."]}, "run_times": {"this_property": ["HSE06 single point with band energies (13 atoms, 50 k-points, bands at 5 k-points): 11 s on 16 vCPUs (AMD EPYC).", "r²SCAN single point with independent-particle optics (13 atoms, 96 k-points, 48-point k-mesh for the optics, 106 bands, k·p interpolation between the k-points): 51 s on 4 vCPUs (Intel Xeon).", "r²SCAN single point with independent-particle optics (13 atoms, 96 k-points, 1 k-point for the optics, 21 empty bands): 26 s on 4 vCPUs (Intel Xeon).", "Together these used 8.1 vCPU-minutes."]}}